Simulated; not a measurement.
{"formula": "Al2SeSBr2", "space_group": "Cm", "property": "electric field gradients and quadrupole couplings", "method": {"name": "r²SCAN+rVV10", "program": "dft", "known_error": "In our tests on 74 crystals, 83 quadrupole couplings of various elements lay typically 10% from the measured ones, and within 25% four times in five, though small ones can be far off."}, "notes": ["The gradients are for atoms at rest. Vzz is the tensor's principal value of largest size. A coupling is the size of eQVzz/h, for the isotope's tabulated quadrupole moment Q (Stone, IAEA, INDC(NDS)-0833, 2021). A site's number counts its element's sites in the structure's order.", "The remaining notes are on the crystal's structure and ground state.", "The gap in r²SCAN+rVV10 is typically 20 to 30% too narrow, by our tests."], "caution": "Some of these results are doubtful; see the notes after them.", "values": {"sites": {"Al1": {"Vzz_1e21_V_per_m2": -1.52, "asymmetry": 0.54, "isotope": "27Al", "quadrupole_coupling_size_MHz": 5.38, "highest_NQR_line_MHz": 1.54}, "Al2": {"Vzz_1e21_V_per_m2": -1.48, "asymmetry": 0.84, "isotope": "27Al", "quadrupole_coupling_size_MHz": 5.23, "highest_NQR_line_MHz": 1.42}, "Se": {"Vzz_1e21_V_per_m2": 4.79, "asymmetry": 0.44}, "S": {"Vzz_1e21_V_per_m2": -4.64, "asymmetry": 0.83, "isotope": "33S", "quadrupole_coupling_size_MHz": 7.78, "highest_NQR_line_MHz": 4.31}, "Br1": {"Vzz_1e21_V_per_m2": 31.5, "asymmetry": 0.17, "Vzz_axis": "towards a neighbouring Al", "isotope": "79Br", "quadrupole_coupling_size_MHz": 235, "highest_NQR_line_MHz": 118}, "Br2": {"Vzz_1e21_V_per_m2": 31.8, "asymmetry": 0.15, "Vzz_axis": "towards a neighbouring Al", "isotope": "79Br", "quadrupole_coupling_size_MHz": 238, "highest_NQR_line_MHz": 119}}}, "structure": {"cell": {"a": 14.276, "b": 3.752, "c": 6.77, "beta": 116.49}, "sites": [["Al", "2a", 0, 0, 0], ["Al", "2a", 0.3518, 0, 0.0945], ["Se", "2a", 0.5429, 0, 0.2484], ["S", "2a", 0.8193, 0, 0.8733], ["Br", "2a", 0.0603, 0, 0.7437], ["Br", "2a", 0.2901, 0, 0.3484]], "relaxed_in": "r²SCAN+rVV10", "starting_structure": "a calculated one from the Open Quantum Materials Database"}, "ground_state": {"method": "r²SCAN+rVV10", "program": "dft", "energy_above_hull_meV_per_atom": 17, "magnetic_order": "none"}, "notes_on_the_results": {"notes": ["By Löwdin's projections, Br1's p orbital along the axis of Vzz holds 1.60 electrons, and the two across it 1.88 each on average; Br2's p orbital along the axis of Vzz holds 1.60 electrons, and the two across it 1.88 each on average. These counts move charge from anions to cations, so they compare only between sites with like neighbours, and to about 0.03 electron. In our tests such counts followed large changes of a gradient, but not always those of about 10%.", "Where the asymmetry is near 1, Vzz's sign and axis say little."]}, "run_times": {"this_property": ["r²SCAN+rVV10 single point with electric field gradients (6 atoms, 240 k-points): 32 s on 4 vCPUs (Intel Xeon).", "r²SCAN+rVV10 single point (6 atoms, 240 k-points): 45 s on 4 vCPUs (Intel Xeon).", "Together these used 5.1 vCPU-minutes."]}}